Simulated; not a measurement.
{"formula": "SrSeO3", "space_group": "Pnma", "property": "surface energy and band edges", "of": {"face": "(0 1 1)", "termination": "O, with Sr at 0.85 Å beneath it as cut"}, "method": {"name": "r²SCAN on a slab, with HSE06 for the band edges that are marked so", "program": "dft", "known_error": "In our tests on ten faces, ionisation energies were on average 0.4 eV off in HSE06 and 0.8 in r²SCAN, and up to 1.1 and 1.7 too low (MgO), and seven faces' affinities 0.3 and 0.4 eV off on average, and up to 0.9 and 1.2; the surface energy is untested."}, "notes": ["The band edges are the crystal's own, and leave out the face's states in the gap.", "The cut isn't flat, but goes round some atoms.", "The cut breaks 13.6 Sr–O (2.64 to 3.02 Å) bonds per nm², for the two new faces together.", "The slab is bare and stoichiometric. A learned potential (PET-OMat) chose its cut and starting positions, from which r²SCAN relaxed it, with its middle held. A reconstruction may have been missed.", "The remaining notes are on the crystal's structure and ground state.", "The gap in r²SCAN is typically 20 to 30% too narrow, by our tests."], "values": {"surface_energy_J_per_m2": 0.35, "ionisation_energy_eV": 6.25, "electron_affinity_eV": 1.84, "ionisation_energy_hse06_eV": 6.84, "electron_affinity_hse06_eV": 1.52, "gap_at_face_eV": 4.19, "filled_surface_states_above_valence_top_eV": 0.21, "tensile_surface_stress_averaged_over_directions_N_per_m": 0.8, "outer_atoms_move_out_from_slab_middle_A": {"O": -0.07}}, "structure": {"cell": {"a": 12.519, "b": 5.475, "c": 4.467}, "sites": [["Sr", "4c", 0.1498, 0.25, 0.0279], ["Se", "4c", 0.421, 0.25, 0.9983], ["O", "4c", 0.4452, 0.25, 0.6241], ["O", "8d", 0.1647, 0.5103, 0.5331]], "relaxed_in": "r²SCAN", "starting_structure": "a calculated one from the Materials Project", "slab": {"atoms": 120, "thickness_A": 20.8, "surface_cell": {"a": 7.07, "b": 12.52, "gamma": 90.0}}}, "ground_state": {"method": "r²SCAN", "program": "dft", "energy_above_hull_meV_per_atom": 0, "magnetic_order": "none"}, "run_times": {"this_property": ["The learned potential PET-OMat, first guess at the structure, which DFT may not use (20 atoms): 8 s on 4 vCPUs (Intel Xeon).", "The learned potential PET-OMat, screening and relaxations of candidate slabs, 3 runs (at most 128 atoms): from 2.5 min (1 face) to 12 min (13 faces) on 16 vCPUs (AMD EPYC), summing to 18 min.", "r²SCAN relaxation in a fixed cell, 6 runs (cell with vacuum): from 10 s (20 atoms, 12 k-points, 5 steps) to 95 s (120 atoms, 6 k-points, 5 steps) on 16 vCPUs (AMD EPYC), summing to 4.0 min.", "r²SCAN single point, 6 runs: from 11 s (20 atoms, 9 k-points, cell with vacuum) to 21 s (40 atoms, 3 k-points, cell with vacuum) on 4 vCPUs (AMD EPYC), summing to 85 s.", "r²SCAN single point, 6 runs (cell with vacuum): from 14 s (40 atoms, 20 k-points) to 86 s (120 atoms, 6 k-points) on 16 vCPUs, summing to 3.0 min.", "r²SCAN single point with band energies, 3 runs (cell with vacuum): from 34 s (40 atoms, 20 k-points, bands at 33 k-points) to 2.4 min (120 atoms, 6 k-points, bands at 14 k-points) on 16 vCPUs (AMD EPYC), summing to 3.8 min.", "r²SCAN single point with band energies, 2 runs (20 atoms, bands at 1 k-point): 9 s (18 k-points) and 11 s (30 k-points) on 4 vCPUs (AMD EPYC).", "HSE06 single point with band energies (20 atoms, 18 k-points, bands at 3 k-points): 16 s on 16 vCPUs (AMD EPYC).", "HSE06 single point, 3 runs (cell with vacuum): from 28 s (40 atoms, 3 k-points) to 1.8 min (80 atoms, 2 k-points) on 16 vCPUs, summing to 2.8 min.", "Together these used 8.5 vCPU-hours.", "These runs were for 3 cuts of its faces together."]}}